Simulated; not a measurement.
{"formula": "Rb3PuBr7", "space_group": "Cm", "property": "effective masses", "method": {"name": "r²SCAN+rVV10 without spin–orbit coupling or phonons, as the bare bands' conductivity masses, averaged over each edge's carriers at 300 K", "program": "The DFT code and BoltzTraP2 26.3.1"}, "notes": ["A carrier's mass is the harmonic mean over directions.", "The distance to the next band is the least at one k-point, among the states within 0.1 eV of the edge.", "The masses are averaged over magnetic domains.", "The moments are held in their order, which a real crystal may have lost at 300 K. Another order, even of nearly the same energy, can halve or double a heavy mass.", "Values are capped at 50 mₑ. A heavier mass is only rough, and the interpolation's noise can make it far too light.", "In reality an actinide's 5f bands are much changed by spin–orbit coupling and by correlation, which are left out, so the figures for any edge that is made of them are only a rough guide.", "The remaining notes are on the crystal's structure and ground state.", "A partly filled 5f shell has several states in r²SCAN, and a calculation can end in one that is up to 0.1 eV per atom above the lowest, with another gap and another ranking of the magnetic orders.", "r²SCAN puts the filled 5f levels of plutonium too high and the empty ones too low, so the real gap may be much wider than r²SCAN's, as it was by 1.5 to 2 eV in our tests of three dioxides.", "r²SCAN+rVV10 can choose the wrong magnetic order, or give one to a crystal that really has none."], "caution": "Some of these results are doubtful; see the notes after them.", "values": {"electron_mass_mₑ": "over 50", "electron_masses_by_direction_mₑ": {"along c": "over 50", "along b": "over 50", "normal to the bc plane": "over 50"}, "electron_density_of_states_mass_mₑ": 17, "effective_density_of_conduction_states_at_300_K_per_cm3": 1.7e+21, "distance_to_the_next_conduction_band_of_its_spin_eV": 0.31, "hole_mass_mₑ": 20, "hole_masses_by_direction_mₑ": {"along [101]": 7.0, "along [10−1]": "over 50", "along b": "over 50"}, "hole_density_of_states_mass_mₑ": 15, "effective_density_of_valence_states_at_300_K_per_cm3": 1.4e+21, "distance_to_the_next_valence_band_of_its_spin_eV": 0.04}, "structure": {"cell": {"a": 9.356, "b": 10.394, "c": 9.207, "beta": 109.39}, "sites": [["Rb", "2a", 0, 0, 0], ["Rb", "4b", 0.0791, 0.2637, 0.5426], ["Pu", "2a", 0.4972, 0, 0.0674], ["Br", "2a", 0.3687, 0, 0.3038], ["Br", "2a", 0.604, 0, 0.8213], ["Br", "2a", 0.892, 0, 0.6152], ["Br", "4b", 0.1962, 0.3158, 0.2293], ["Br", "4b", 0.2972, 0.1828, 0.904]], "relaxed_in": "r²SCAN+rVV10", "starting_structure": "a calculated one from the Alexandria database"}, "ground_state": {"method": "r²SCAN+rVV10", "program": "dft", "energy_above_hull_meV_per_atom": 57, "magnetic_order": "antiferromagnetic", "kind_of_order_is_decided_in_this_method": false}, "notes_on_the_results": {"notes": ["Electrons: 88 mₑ along c, 790 along b and 1100 normal to the bc plane, with a harmonic mean of 220. Their density-of-states mass, with all bands and valleys, is 16.5 mₑ. At the edge's own wavevector, the next band of its spin lies 0.32 eV higher. Among the states within 0.1 eV of the edge, that vertical distance falls to about 0.31 eV.", "Holes: 7.02 mₑ along [101], 140 along [10−1] and 410 along b, with a harmonic mean of 19.7. Their density-of-states mass, with all bands and valleys, is 14.6 mₑ. At the edge's own wavevector, the next band of its spin lies 0.09 eV lower. Among the states within 0.1 eV of the edge, that vertical distance falls to about 0.04 eV.", "The gap of these bands, 0.80 eV, is well under HSE06's, 1.77, so their edges may be other states than the real ones, or have other shapes.", "The magnetic cell is twice as large as the crystal's primitive cell. That folds the bands, so the next band can be the same one, brought from another wavevector.", "The interpolation failed our checks on a uniform k-mesh of 72 points, so these masses are from one of 200, with any finer points near the band edges.", "The remaining notes are on the crystal's structure and ground state.", "The crystal's relaxation moved far from the starting structure.", "The ground state's moments on plutonium are the spins alone, without the orbital moments that spin–orbit coupling brings. The real moments on plutonium, and their order, may be quite different, or they may vanish.", "The magnetic order is undecided, since the lowest states are too close to rank with confidence."], "on_the_method": {"known_error": "We have no test on magnets or on bands as narrow as its electrons' and holes', whose masses depend strongly on the functional, and whose real carriers often hop as small polarons."}}, "run_times": {"this_property": ["r²SCAN+rVV10 single point with band energies, 11 runs (22 atoms, 64 k-points, spin-polarised): from 13 min (bands at 2 k-points) to 36 min (bands at 328 k-points) on 16 vCPUs (Intel Xeon), summing to 4.0 h.", "BoltzTraP2, band interpolation and Boltzmann transport, 2 runs (22 atoms, 20 bands): 3 s (122 irreducible k-points) and 5 s (717 irreducible k-points) on 4 vCPUs.", "Together these used 65 vCPU-hours."]}}